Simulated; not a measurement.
{"formula": "Ba2ZnGaN", "space_group": "P2_1/m", "property": "magnetic ground state among collinear orders", "method": {"name": "r²SCAN+rVV10", "program": "dft", "known_error": "On metals with no moment on V to Ni or in an f shell in our tests, it told rightly whether a magnet has a net moment or is an antiferromagnet in 4 of 7, gave moments to 7 of 18 that have no magnetic order, and made weak magnets' moments several times too large. Its competing phases and elements may have used any of our builds. Put on one zero, their energies agreed within 0.13 meV per atom in nine of ten, but about one magnetic run in fifty ended in another state."}, "notes": ["The moments are spins alone, and a site's is that within a sphere whose radius is about 0.4 of its atom's shortest bond.", "r²SCAN+rVV10 can give a metal moments that are too large, or that the real one lacks, and can choose the wrong order."], "caution": "Some of these results are doubtful; see the notes after them.", "values": {"magnetic_order": "antiferromagnetic", "kind_of_order_is_decided_in_this_method": true, "net_moment_μB_per_formula_unit": 0.0, "site_moments_μB": {"Ga": [0.13, -0.13]}, "list_of_orders": [{"order": "the ground state's order (spins opposed in all of the Ga–Ga pairs at 4.09 Å, half at 5.51 Å, half at 5.59 Å and half at 5.69 Å)", "energy_meV_per_magnetic_atom": -25}, {"order": "spins opposed in none of the Ga–Ga pairs at 4.09 Å, all at 5.51 Å, all at 5.59 Å and all at 5.69 Å", "energy_meV_per_magnetic_atom": -23}, {"order": "spins opposed in none of the Ga–Ga pairs at 4.09 Å, none at 5.51 Å, all at 5.59 Å and all at 5.69 Å", "energy_meV_per_magnetic_atom": -18.9}, {"order": "spins opposed in none of the Ga–Ga pairs at 4.09 Å, none at 5.51 Å, none at 5.59 Å and all at 5.69 Å", "energy_meV_per_magnetic_atom": -14.4}, {"order": "parallel spins", "energy_meV_per_magnetic_atom": 0}]}, "structure": {"cell": {"a": 7.631, "b": 4.036, "c": 9.299, "beta": 109.45}, "sites": [["Ba", "2e", 0.1872, 0.25, 0.3793], ["Ba", "2e", 0.1959, 0.25, 0.962], ["Zn", "2e", 0.5563, 0.25, 0.7533], ["Ga", "2e", 0.6683, 0.25, 0.2964], ["N", "2e", 0.8231, 0.25, 0.8299]], "relaxed_in": "r²SCAN+rVV10", "starting_structure": "a calculated one from the Alexandria database"}, "ground_state": {"method": "r²SCAN+rVV10", "program": "dft", "energy_above_hull_meV_per_atom": 96}, "notes_on_the_results": {"notes": ["By their coarse meshes of k-points, the list's energies can be several meV off.", "Spins are opposed in all of the Ga–Ga pairs at 4.04 Å and in half at 5.59 Å. The spins form (010) layers 2.0 Å apart, two up and two down.", "This is the lowest state found from ten collinear starts. The list's distances and energies, per Ga, are from rougher runs with fewer k-points, on the structure relaxed from parallel spins. With the two compared states relaxed and with the full k-points, this state lies 29 meV per Ga below parallel spins. Most of the moment lies outside the spheres of the atoms that count as magnetic, so these energies aren't couplings between those atoms' spins. The list leaves out further states, from −12.8 up.", "In its magnetic order, a distortion strains the crystal by up to 0.3% and shifts atoms by up to 0.01 Å, which is averaged out in the structure that is given."]}}